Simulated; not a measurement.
{"formula": "AgBr", "space_group": "Fm-3m", "property": "effective masses", "method": {"name": "r²SCAN without spin–orbit coupling or phonons, as the bare bands' conductivity masses, averaged over each edge's carriers at 300 K", "program": "The DFT code and BoltzTraP2 26.3.1", "known_error": "In our tests against HSE06 with spin–orbit coupling, r²SCAN's mean masses were 8% off for the electrons of 12 semiconductors and 13% off for the holes of nine, which were mostly too light."}, "notes": ["The distance to the next band is the least at one k-point, among the states within 0.1 eV of the edge.", "Spin–orbit coupling splits a degenerate valence top, and in our tests on nine cubic crystals made the holes' density-of-states mass 1.8 times lighter.", "The remaining notes are on the crystal's structure and ground state.", "r²SCAN puts Cu's and Ag's filled d levels too high, so such a compound's gap is typically 1 to 2 eV too narrow, and can close."], "values": {"electron_mass_mₑ": 0.22, "electron_density_of_states_mass_mₑ": 0.22, "effective_density_of_conduction_states_at_300_K_per_cm3": 2.6e+18, "conduction_bottom_at": "Γ", "distance_to_the_next_conduction_band_eV": "over 5", "hole_mass_mₑ": 0.69, "hole_density_of_states_mass_mₑ": 5.5, "effective_density_of_valence_states_at_300_K_per_cm3": 3.2e+20, "valence_top_at": "L", "distance_to_the_next_valence_band_eV": 0.0}, "measured": ["The measured electron mass is 0.215 mₑ (quoted by Rui et al., Nanomaterials, 2018).", "Another published value of the electron mass is 0.282 mₑ, a polaron mass, not the bare band mass, by cyclotron resonance (quoted by Devreese, arXiv:0709.4140, 2007).", "A mass that is measured cold, with few carriers, is for the band's edge, and in a polar crystal is raised by phonons, unless it has been corrected for that. A light band usually flattens away from its edge, so a mean over warm carriers is somewhat heavier.", "Measured: electron mass 0.287 m_e.", "Measured: electron mass 0.215 m_e.", "Measured: electron mass 0.288 m_e (rocksalt, polaron mass, cyclotron resonance).", "Measured: hole mass 1.1 m_e (polaron mass, cyclotron resonance).", "Measured: hole mass 1.11 m_e (weighted average).", "Measured: hole mass 1.71 m_e (single crystal, polaron mass; one of two values from band anisotropy, cyclotron resonance)."], "structure": {"cell": {"a": 5.786}, "sites": [["Ag", "4a", 0, 0, 0], ["Br", "4b", 0.5, 0.5, 0.5]], "relaxed_in": "r²SCAN", "starting_structure": "a measured one from the Crystallography Open Database"}, "ground_state": {"method": "r²SCAN", "program": "dft", "energy_above_hull_meV_per_atom": 0, "magnetic_order": "none"}, "notes_on_the_results": {"notes": ["Electrons, whose edge lies at Γ: 0.22 mₑ in all directions. Their density-of-states mass, with all bands and valleys, is 0.22 mₑ. At the edge's own wavevector, the next band lies 9.15 eV higher. Among the states within 0.1 eV of the edge, that vertical distance falls to about 8.81 eV.", "Two bands meet at the valence top."]}, "run_times": {"this_property": ["r²SCAN single point with band energies, 6 runs (2 atoms, 6×6×6 k-mesh): from 4 s (bands at 45 k-points) to 6 s (bands at 320 k-points) on 4 vCPUs (AMD EPYC), summing to 28 s.", "BoltzTraP2, band interpolation and Boltzmann transport (2 atoms, 3 bands, 668 irreducible k-points): 48 s on 4 vCPUs (AMD EPYC).", "Together these used 5.1 vCPU-minutes."]}}